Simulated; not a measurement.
{"film": "amorphous Si₄O₅N₂", "gas": "Ne", "method": "Plane-wave PAW DFT in VASP 6.6.1, at Γ, in fixed periodic cells with one neutral molecule or atom of the gas. The learned potential PET-MAD-S 1.6, with D3, proposed the sites and paths, and chose the optimiser's steps. Any structure here was then relaxed on r²SCAN+rVV10's own forces, with a cutoff of 400 eV and VASP's standard PAW datasets for most non-metals. Those settings also gave the vibrations, and leave multiple bonds such as N₂'s about 1% too long. Energies are single points at those structures, with more accurate datasets and a cutoff of 600 eV, in r²SCAN+rVV10, rev-vdW-DF2, PBE0-D3(BJ) and r²SCAN. The last lacks long-range dispersion, and any of them may prefer another site or path than the first's. Spin is assumed to be absent. Energies have no zero-point or thermal term, unless they say so.", "cells": "The film is modelled by 6 periodic cells, with no surface, which were chosen from 32 for a low energy, a wide gap and few dangling bonds. First learned NEP potentials quenched them from the melt at a median of about 4 K/ps and a chosen density, with springs against gas molecules, and the learned PET-MAD-S 1.6 annealed those. r²SCAN, in an earlier build of our DFT code, then aged each by keeping whichever of over 100 local disturbances lowered it, and r²SCAN+rVV10 relaxed it to zero stress. This case tried 5 of them, with their atoms relaxed again in VASP.", "check_against_measurements": "This case has no verdict of its own. r²SCAN+rVV10's medians, with zero-point energy, were compared with measurements by marks that were set beforehand. For He, Ne, H₂, O₂, Ar and N₂ in plain, melt-quenched amorphous SiO₂ they're 0.07 eV from silica glass's heats of solution on average, and five bind too strongly. That passes the mark of 0.1 eV, but is 64% of their mean size, so it shows little more than that they're small. SiO₂ of ordinary density that was built by bond switching does the same.", "known_errors": "These are in r²SCAN+rVV10, with percentages of the values' mean size. A case's cells scatter by 0.12 eV (33%) on average, as a standard deviation, so a median of five is itself rough. In cells of 22 films, nearly all of light elements, eight k-points, relaxing at the final settings, or single points in a second code (our DFT code) each moved the value by at most 0.006 eV (under 2%) on average, as did eight copies of the cell with one molecule, in the learned potential. A harder search from another seed found a site more than 0.05 eV lower in 1 of 30 cells, by 0.38 eV (57% of that one).", "film_alone": {"atoms_in_a_cell": {"N": 20, "O": 50, "Si": 40}, "density_g_per_cm3": 2.5, "median_gap_at_Γ_eV": {"r²SCAN+rVV10": 4.25, "rev-vdW-DF2": 3.69, "PBE0-D3(BJ)": 6.07, "r²SCAN": 4.33}}, "definitions": "A cell's energy of solution is that of moving one molecule or atom from the vacuum to the lowest site found in that cell, and is negative where it binds. The gas has to stay whole, with no new covalent bond, though it may bind to a metal's ion, and H₂O, NH₃, HF and H₂ to any cation. The potential relaxed it from dozens of starts in each cell, and r²SCAN+rVV10 from the lowest few of those. A real film also has rare sites that cells so small lack, which could hold the first of a gas more tightly. The gas's vibrations are harmonic, with the film held. One whose force constant is negative or under 0.05 eV/Å² is listed as soft, and is raised to that wherever it's used. The film's strain energy is that of its atoms as they stand, with the gas taken away, minus the relaxed film's. Two of the film's atoms count as bonded up to 0.33 Å beyond their covalent radii's sum, but not a metal to a metal, Si or Ge, nor two cations that only share an edge. A bond is listed as broken or made only if their distance also changes by more than 0.5 Å.", "cells_with_a_value": 5, "median_energy_of_solution_eV": {"r²SCAN+rVV10": -0.16, "rev-vdW-DF2": -0.09, "PBE0-D3(BJ)": -0.07, "r²SCAN": -0.05}, "methods_with_dispersion_agree": {"on_the_sign": true, "spread_eV": 0.09, "as_a_percent_of_r²SCAN+rVV10's": 56}, "r²SCAN+rVV10's_median_with_the_gas's_zero-point_energy_eV": -0.15, "by_cell": {"cell 1": {"energy_above_the_free_gas_eV": {"r²SCAN+rVV10": -0.16, "rev-vdW-DF2": -0.1, "PBE0-D3(BJ)": -0.08, "r²SCAN": -0.06}, "r²SCAN+rVV10": {"zero-point_energy_above_the_free_gas's_eV": 0.01, "gas's_wavenumbers_per_cm": [30, 50, 90], "nearest_contacts_Å": "Ne···O 2.93, Ne···O 3.06, Ne···O 3.16, Ne···O 3.19, Ne···N 3.23, Ne···O 3.27", "gas's_Bader_charge": -0.02, "from_its_centre_to_the_untouched_film's_nearest_atom_Å": 2.91, "film's_largest_move_Å": "O 0.02", "film's_strain_energy_eV": 0.0, "film's_bonds_changed": "none", "film's_atoms_within_4_Å_of_that_centre": "O -2.08 -0.36 2.04; O 0.48 0.14 -3.02; O 2.32 -1.20 1.78; O -1.08 -2.61 1.48; N 1.63 2.27 -1.62; O 3.23 0.51 -0.05; O 2.23 1.39 2.12; Si -3.00 0.74 1.38; O 0.15 0.13 3.41; O -2.27 2.17 1.43; Si 3.12 0.19 1.53; N -3.52 0.65 -0.25; Si 1.01 1.46 3.15; O 0.08 2.61 2.55; Si -1.88 -1.82 2.65; Si 1.55 1.38 -3.11; Si 3.17 1.54 -1.28; O 0.07 3.96 -0.19"}}, "cell 2": {"energy_above_the_free_gas_eV": {"r²SCAN+rVV10": -0.15, "rev-vdW-DF2": -0.05, "PBE0-D3(BJ)": -0.04, "r²SCAN": -0.04}, "r²SCAN+rVV10": {"zero-point_energy_above_the_free_gas's_eV": 0.01, "gas's_wavenumbers_per_cm": [50, 60, 120], "nearest_contacts_Å": "Ne···O 2.82, Ne···O 2.93, Ne···O 3.00, Ne···O 3.05, Ne···O 3.05, Ne···Si 3.09", "gas's_Bader_charge": -0.02, "from_its_centre_to_the_untouched_film's_nearest_atom_Å": 2.79, "film's_largest_move_Å": "O 0.03", "film's_strain_energy_eV": 0.0, "film's_bonds_changed": "none", "film's_atoms_within_4_Å_of_that_centre": "O -1.15 2.38 -0.98; O -0.36 -1.51 2.49; O 2.02 -0.49 2.16; O -0.26 0.85 -2.91; O 0.56 -2.22 -2.02; Si 1.19 -1.88 2.15; Si 0.45 -3.02 -0.60; N 1.55 -2.65 0.68; O 2.08 1.42 -1.89; O -1.10 -2.96 -0.19; O -2.56 0.47 -2.04; Si -1.56 1.68 -2.41; O 3.34 0.88 0.30; N 1.58 3.16 0.09; Si 2.80 2.12 -0.62; Si -0.07 3.54 -0.58; Si 1.22 1.30 -3.23; O -1.88 0.36 3.20; Si 3.20 0.57 1.87"}}, "cell 3": {"energy_above_the_free_gas_eV": {"r²SCAN+rVV10": -0.17, "rev-vdW-DF2": -0.12, "PBE0-D3(BJ)": -0.1, "r²SCAN": -0.07}, "r²SCAN+rVV10": {"zero-point_energy_above_the_free_gas's_eV": 0.01, "gas's_wavenumbers_per_cm": [30, 40, 60], "nearest_contacts_Å": "Ne···O 3.20, Ne···O 3.26, Ne···N 3.31, Ne···N 3.31, Ne···O 3.31, Ne···O 3.32", "gas's_Bader_charge": -0.02, "from_its_centre_to_the_untouched_film's_nearest_atom_Å": 3.2, "film's_largest_move_Å": "O 0.01", "film's_strain_energy_eV": 0.0, "film's_bonds_changed": "none", "film's_atoms_within_4_Å_of_that_centre": "O 0.67 0.43 3.10; O -2.53 2.04 -0.26; N 1.10 -1.97 -2.41; N -2.46 -1.90 1.14; O -1.62 1.76 2.29; O -0.96 -3.09 -0.73; O 2.45 0.26 -2.38; Si -0.41 -2.68 -2.18; O -1.51 -1.63 -2.75; Si -1.33 -3.17 0.81; O -3.42 -0.34 -0.95; Si -0.88 0.83 3.39; O 1.02 3.04 1.69; O -0.02 -3.22 1.77; Si -2.26 2.77 1.19; Si 1.57 -0.69 -3.41; O -1.68 -0.56 3.43"}}, "cell 4": {"energy_above_the_free_gas_eV": {"r²SCAN+rVV10": -0.15, "rev-vdW-DF2": -0.07, "PBE0-D3(BJ)": -0.05, "r²SCAN": -0.04}, "r²SCAN+rVV10": {"zero-point_energy_above_the_free_gas's_eV": 0.01, "gas's_wavenumbers_per_cm": [40, 70, 120], "nearest_contacts_Å": "Ne···O 2.77, Ne···O 2.93, Ne···O 2.95, Ne···O 2.95, Ne···O 3.05, Ne···O 3.08", "gas's_Bader_charge": -0.02, "from_its_centre_to_the_untouched_film's_nearest_atom_Å": 2.74, "film's_largest_move_Å": "O 0.04", "film's_strain_energy_eV": 0.0, "film's_bonds_changed": "none", "film's_atoms_within_4_Å_of_that_centre": "O 1.83 1.56 1.38; O -1.80 -0.75 -2.19; O -0.56 -2.68 -1.09; O -2.95 -0.11 0.06; O 0.99 -2.69 1.05; O 1.09 -1.02 -2.69; O -2.10 1.82 1.44; Si 1.73 0.64 2.73; Si -2.98 0.13 -1.54; Si -0.30 -3.36 0.33; O 1.31 1.78 -2.80; Si -1.85 -2.35 -1.98; N 2.37 -0.99 2.64; Si -3.39 0.90 1.25; Si 0.99 0.39 -3.56; N 0.32 0.49 3.70; Si 2.74 2.56 0.42; N -1.74 -3.11 1.26; O 3.06 2.02 -1.05; Si 1.45 -2.42 2.58; O -0.65 3.76 0.79; O -2.98 1.71 -1.87; O 2.64 -2.72 -1.16"}}, "cell 5": {"energy_above_the_free_gas_eV": {"r²SCAN+rVV10": -0.16, "rev-vdW-DF2": -0.09, "PBE0-D3(BJ)": -0.07, "r²SCAN": -0.05}, "r²SCAN+rVV10": {"zero-point_energy_above_the_free_gas's_eV": 0.01, "gas's_wavenumbers_per_cm": [40, 60, 100], "nearest_contacts_Å": "Ne···O 2.87, Ne···O 2.92, Ne···O 3.10, Ne···O 3.18, Ne···N 3.19, Ne···O 3.21", "gas's_Bader_charge": -0.02, "from_its_centre_to_the_untouched_film's_nearest_atom_Å": 2.85, "film's_largest_move_Å": "O 0.02", "film's_strain_energy_eV": 0.0, "film's_bonds_changed": "none", "film's_atoms_within_4_Å_of_that_centre": "O -1.68 1.91 -1.33; O 0.84 -2.78 -0.30; O 2.51 1.82 0.21; O 1.39 1.31 2.54; N 1.34 -1.36 2.56; O -3.19 -0.03 -0.36; O 2.14 0.37 -2.45; Si -2.72 0.72 -1.73; Si 0.66 0.08 3.28; O 0.35 3.35 -0.26; O -0.98 0.11 3.27; O -2.13 -0.47 -2.67; Si 2.82 1.56 1.81; Si 1.99 3.08 -0.61; O 3.16 -1.92 0.49; Si 2.43 -2.76 -0.63; Si -1.17 3.42 -1.09; Si 2.99 -1.37 1.98; Si -0.12 -3.83 0.48"}}}, "run_times": ["r²SCAN+rVV10 relaxation and vibrations of the free gas, in VASP (1 atoms): 50 s on 16 vCPUs (AMD EPYC).", "single points in r²SCAN+rVV10, then rev-vdW-DF2, then r²SCAN, then PBE0-D3(BJ), in VASP, 16 runs (1 to 111 atoms): 209 to 1,817 s each on 16 vCPUs (AMD EPYC, Intel Xeon).", "r²SCAN+rVV10 relaxation of the film alone, in VASP, 6 runs (110 atoms): 214 to 1,184 s each on 16 vCPUs (AMD EPYC, Intel Xeon).", "the search for sites and paths with the learned potential PET-MAD-S 1.6, 5 runs (111 atoms): 1,083 to 2,182 s each on 16 vCPUs (AMD EPYC, Intel Xeon).", "r²SCAN+rVV10 relaxation of the gas at a site, in VASP, 20 runs (111 atoms): 152 to 402 s each on 16 vCPUs (AMD EPYC, Intel Xeon).", "r²SCAN+rVV10 search for the saddle at a top, in VASP, 11 runs (111 atoms): 283 to 982 s each on 16 vCPUs (AMD EPYC, Intel Xeon).", "r²SCAN+rVV10 relaxations from both sides of the highest top, in VASP, 5 runs (111 atoms): 913 to 1,568 s each on 16 vCPUs (AMD EPYC, Intel Xeon).", "single points in r²SCAN+rVV10, in VASP, 10 runs (110 atoms): 239 to 382 s each on 16 vCPUs (AMD EPYC, Intel Xeon).", "r²SCAN+rVV10 vibrations of the gas in the held film, in VASP, 10 runs (111 atoms): 405 to 1,211 s each on 16 vCPUs (AMD EPYC, Intel Xeon)."]}